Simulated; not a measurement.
{"formula": "Rh2CuSn4", "space_group": "R-3m", "property": "orbital make-up of the electronic states", "method": {"name": "r²SCAN, with Löwdin's projections of the states", "program": "our DFT code", "known_error": "In our tests on 61 crystals, our DFT code and VASP agreed within 0.05 eV on a centre and 1 point on a share nine times in ten, but another choice of orbitals often changes a share by 10 to 60% of itself, and typically moves a centre by 0.1 eV, or by 0.3 for an early metal's d and 0.7 for a metal's p."}, "notes": ["Our DFT code projects the states on free atoms' orbitals, made orthogonal by Löwdin's method, and our own script averages over energy, so counts and shares are approximate.", "A shell's centre is the mean energy of the middle 80% of its filled states, over all its element's atoms, and its marks are the means around their 10% and 90% points. Its count includes its share of the bonds, so a formally empty shell has one too.", "Energies are from the Fermi level, and states are counted down to −12 eV, or −17 for Sn 5s and Sn 5p. A shell may have gaps between its marks, so its centre is a mean and needn't be a level. Weight in a distant band can pull a mark far out, and the centre too.", "Densities of states are of both spins, and are converged to about 5%, except beside narrow peaks and in dips. Those at the Fermi level are averaged over about 0.1 eV, so beside a steep edge they take in its tail.", "The rest of the states lies in shells that aren't named, such as most elements' outer s, or in no orbital, as between the atoms. Most metals' empty p shells aren't projected on, so their neighbours' counts and shares take in part of that weight.", "These states are calculated without spin–orbit coupling, which would split Sn 5p."], "values": {"filled_shells": {"Rh 4d": {"electrons_per_atom": 8.5, "centre_eV": -2.59, "lower_mark_eV": -4.7, "upper_mark_eV": -1.1}, "Cu 3d": {"electrons_per_atom": 9.7, "centre_eV": -3.22, "lower_mark_eV": -4.1, "upper_mark_eV": -2.1}, "Sn 5s": {"electrons_per_atom": 1.4, "centre_eV": -7.51, "lower_mark_eV": -9.9, "upper_mark_eV": -2.5}, "Sn 5p": {"electrons_per_atom": 2.5, "centre_eV": -3.37, "lower_mark_eV": -7.4, "upper_mark_eV": -0.6}}, "states_at_the_fermi_level_per_eV_per_atom": 0.38, "mean_states_per_eV_per_atom_in_ranges_from_the_fermi_level": {"−1.5 to 0 eV": 0.56, "−0.3 to 0 eV": 0.4, "0 to 0.3 eV": 0.36, "0 to 1.5 eV": 0.35}, "shares_at_the_fermi_level_percent": {"Sn 5p": 50, "Rh 4d": 31, "Sn 5s": 9, "Cu 3d": 4, "the rest": 6}, "states_at_the_fermi_level_per_eV_per_atom_of_its_element": {"Rh 4d": 0.41, "Cu 3d": 0.11, "Sn 5s": 0.057, "Sn 5p": 0.33}}, "structure": {"cell": {"a": 4.205, "c": 27.419}, "sites": [["Rh", "6c", 0, 0, 0.095], ["Cu", "3a", 0, 0, 0], ["Sn", "6c", 0, 0, 0.1993], ["Sn", "6c", 0, 0, 0.382]], "relaxed_in": "r²SCAN", "starting_structure": "a calculated one from the Open Quantum Materials Database"}, "ground_state": {"method": "r²SCAN", "program": "our DFT code", "energy_above_hull_meV_per_atom": 61, "magnetic_order": "none"}, "notes_on_the_results": {"notes": ["Within 1.5 eV of the Fermi level the density of states, per eV and atom and averaged over about 0.1 eV, is highest (0.86) at the lower end of that range. Within 1.5 eV of the Fermi level it is lowest (0.33) at +1.40 eV."]}, "run_times": {"this_property": ["Our DFT code, r²SCAN single point with density of states (7 atoms, 10×10×10 k-mesh, 18×18×18 k-mesh for the density of states): 20 s on 16 vCPUs (AMD EPYC)."]}}